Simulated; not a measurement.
{"formula": "Tl3BeF5", "space_group": "I4/mcm", "property": "effective masses", "method": {"name": "r²SCAN without spin–orbit coupling or phonons, as the bare bands' conductivity masses, averaged over each edge's carriers at 300 K", "program": "The DFT code and BoltzTraP2 26.3.1", "known_error": "Without spin–orbit coupling, masses in compounds of Tl, Pb, Bi, Po or At can be far off, and in our tests on two lead chalcogenides were about four times the measured ones or more."}, "notes": ["A carrier's mass is the harmonic mean over directions.", "The distance to the next band is the least at one k-point, among the states within 0.1 eV of the edge.", "Spin–orbit coupling on its heavy atoms can change the masses markedly.", "Coordinates of k are in the reciprocal axes of the conventional cell.", "The remaining notes are on the crystal's structure and ground state.", "Without spin–orbit coupling, the gap in r²SCAN of a halide of Tl or Pb is typically about 10% too narrow.", "With spin–orbit coupling a gap in r²SCAN is usually too narrow, so it needn't be nearer the real one than the gap without."], "structure": {"cell": {"a": 7.375, "c": 11.34}, "sites": [["Tl", "4a", 0, 0, 0.25], ["Tl", "8h", 0.1825, 0.6825, 0], ["Be", "4b", 0, 0.5, 0.25], ["F", "4c", 0, 0, 0], ["F", "16l", 0.1218, 0.6218, 0.3295]], "relaxed_in": "r²SCAN", "starting_structure": "a calculated one from the Alexandria database"}, "values": {"electron_mass_mₑ": 0.56, "electron_masses_by_direction_mₑ": {"in the ab plane": 0.6, "along c": 0.48}, "electron_density_of_states_mass_mₑ": 0.87, "effective_density_of_conduction_states_at_300_K_per_cm3": 2e+19, "conduction_bottom_at": "zone-boundary point k = (0.5, 0.5, 0)", "distance_to_the_next_conduction_band_eV": 0.79, "hole_mass_mₑ": 1.5, "hole_masses_by_direction_mₑ": {"in the ab plane": 1.0, "along c": 8.2}, "hole_density_of_states_mass_mₑ": 2.9, "effective_density_of_valence_states_at_300_K_per_cm3": 1.2e+20, "valence_top_at": "zone-boundary point k = (0, 0, 1)", "distance_to_the_next_valence_band_eV": 0.0}, "ground_state": {"method": "r²SCAN", "program": "dft", "energy_above_hull_meV_per_atom": 9, "magnetic_order": "none"}, "notes_on_the_results": {"notes": ["Two bands meet at the valence top, to within 5 meV."]}, "run_times": {"this_property": ["r²SCAN single point with band energies (18 atoms, 3×3×3 k-mesh, bands at 27 k-points): 20 s on 4 vCPUs (Intel Xeon).", "r²SCAN single point with band energies, 4 runs (18 atoms, 3×3×3 k-mesh): from 16 s (bands at 166 k-points) to 35 s (bands at 251 k-points) on 16 vCPUs (Intel Xeon), summing to 94 s.", "BoltzTraP2, band interpolation and Boltzmann transport (18 atoms, 5 bands, 404 irreducible k-points): 4 s on 4 vCPUs (Intel Xeon).", "Together these used 27 vCPU-minutes."]}}